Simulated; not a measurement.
{"formula": "CoF2", "space_group": "P4_2/mnm", "property": "band gap and magnetic moments under pressure", "method": {"name": "r²SCAN+U (U = 2.3 eV on Co), from cells of slightly less and more volume with the shape and atoms relaxed, at 0 K", "program": "dft", "known_error": "In our tests of r²SCAN on nine mostly stiff crystals without moments, the gap's dE/d ln V was on average 1.0 eV from the measured one and its dE/dP 7 meV per GPa, though a soft crystal's error per GPa can be many times that, and those tests say nothing of a magnet's slopes."}, "notes": ["The remaining notes are on the crystal's structure and ground state.", "In our tests on five chlorides and bromides, the gap in r²SCAN with a U was up to 1.5 eV too narrow. We have tested no fluoride, whose gap may be several eV too narrow.", "r²SCAN+U can choose the wrong magnetic order, or give one to a crystal that really has none."], "values": {"gap_slope_with_pressure_meV_per_GPa": -19.7, "gap_slope_with_log_volume_eV": 2.25, "least_direct_gap_slope_with_log_volume_eV": 1.76, "log_moment_slope_with_log_volume": 0.06, "hydrostatic_bulk_modulus_GPa": 114}, "measured": ["The measured bulk modulus is 104 GPa, at room temperature, by x-ray diffraction under pressure (Barreda-Argüeso et al., Physical Review B, 2013).", "A bulk modulus that is fitted to volumes under pressure depends on how fast the fit lets it rise with pressure, and can be off by several per cent. At room temperature it also tends to lie below its value at 0 K.", "Measured: bulk modulus 102 GPa."], "structure": {"cell": {"a": 4.69, "c": 3.189}, "sites": [["Co", "2a", 0, 0, 0], ["F", "4f", 0.3043, 0.3043, 0]], "relaxed_in": "r²SCAN+U (U = 2.3 eV on Co)", "starting_structure": "a measured one from the Crystallography Open Database"}, "ground_state": {"method": "r²SCAN+U", "program": "dft", "energy_above_hull_meV_per_atom": 0, "band_gap_eV": 3.83, "magnetic_order": "antiferromagnetic"}, "notes_on_the_results": {"notes": ["With 2% less and more volume (steps of 0.02 in ln V), and the shape and atoms relaxed, in the same magnetic order, the pressure changes by +2.40 and −2.18 GPa, which is a bulk modulus of 114 GPa. Each 1% of volume changes a by 0.41% and c by 0.17%.", "The r²SCAN+U gap changes by −46 meV when squeezed and by +44 meV when stretched, so dE/d ln V is 2.25 eV and dE/dP is −19.7 meV per GPa.", "The least direct gap changes by −36 meV when squeezed and by +34 meV when stretched, so its dE/d ln V is 1.76 eV and its dE/dP is −15.4 meV per GPa.", "The integral of the spin density's size, which is 0.97 μB per atom, changes by −0.12% when squeezed and by +0.12% when stretched, so d ln m/d ln V is 0.06."]}, "run_times": {"this_property": ["r²SCAN+U relaxation in a fixed cell, 5 runs (6 atoms, 512 k-points, spin-polarised): from 6 s (1 step) to 9 s (3 steps) on 16 vCPUs (AMD EPYC), summing to 37 s.", "r²SCAN+U single point with band energies, 3 runs (6 atoms, 512 k-points, bands at 80 k-points, spin-polarised): 12 to 13 s each on 4 vCPUs (AMD EPYC), summing to 37 s.", "Together these used 12 vCPU-minutes."]}}